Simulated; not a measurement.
{"formula": "Ba4LaCrTi4O15", "space_group": "Cmmm", "property": "band gap", "method": {"name": "HSE06, without phonons or spin–orbit coupling", "program": "dft", "known_error": "In our tests on 44 magnetic insulators of 3d metals, HSE06 missed the measured gap, mostly an edge of absorption, by 0.7 eV on average, and was usually too wide."}, "notes": ["Excitations within a partly filled d shell can absorb light far below this gap.", "The remaining notes are on the crystal's structure and ground state.", "r²SCAN+U can choose the wrong magnetic order, or give one to a crystal that really has none."], "structure": {"cell": {"a": 5.635, "b": 28.023, "c": 3.975}, "sites": [["Ba", "4i", 0, 0.1996, 0], ["Ba", "4i", 0, 0.4019, 0], ["La", "2a", 0, 0, 0], ["Cr", "2c", 0.5, 0, 0.5], ["Ti", "4j", 0, 0.098, 0.5], ["Ti", "4j", 0, 0.3006, 0.5], ["O", "2b", 0.5, 0, 0], ["O", "4f", 0.25, 0.25, 0.5], ["O", "4i", 0, 0.0958, 0], ["O", "4i", 0, 0.3004, 0], ["O", "8q", 0.2359, 0.0477, 0.5], ["O", "8q", 0.2496, 0.3511, 0.5]], "relaxed_in": "r²SCAN+U (U = 1 eV on Cr and 1.4 eV on Ti)", "starting_structure": "a calculated one from the Alexandria database"}, "values": {"band_gap_eV": 2.93, "gap_type": null, "least_direct_gap_eV": null, "sizes_of_the_largest_moments_within_atomic_spheres_μB": {"Cr": 2.41}}, "ground_state": {"method": "r²SCAN+U", "program": "dft", "energy_above_hull_meV_per_atom": 8, "band_gap_eV": 1.86, "magnetic_order": "antiferromagnetic"}, "notes_on_the_results": {"notes": ["Whether the gap is direct is left open, since the calculated cell, of 50 atoms, is nearly 10 copies of a smaller one, whose bands it folds together."]}, "run_times": {"this_property": ["HSE06 single point with band energies (50 atoms, 16 k-points, bands at 6 k-points, spin-polarised): 2.7 min on 32 vCPUs (AMD EPYC)."]}}